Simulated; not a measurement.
{"material": "MoNi₄ on BAs(001)", "family": "metallic compounds on III–V and II–VI semiconductors", "design": {"semiconductor": "BAs", "face": "(001)", "contact": "MoNi4"}, "name": "MoNi₄ on BAs(001)", "semiconductor": "BAs", "semiconductor_face": "(001)", "contact": "MoNi4", "contact_structure": "relaxed from COD 1523776", "contact_space_group": "I4/m", "spin": "none, so any magnetic order is left out", "terminating_element": null, "segregated_element": null, "method": "Periodic cells of alternating semiconductor and contact, each with two interfaces and its own orientation of the contact, which takes the strain. The learned potential PET-MAD chose each cell's endings and arrangement. Our DFT code then relaxed all but the semiconductor's middle in r²SCAN (PAW, 480 eV). A barrier joins r²SCAN's Fermi level to the bulk's HSE06 band edges through the electrostatic potential in that middle, with spin–orbit coupling in the valence edge. It and the interface energy are means of the cell's two interfaces. The interface energy is against the bulk semiconductor and the strained contact, whose strain energy is the learned potential's, at the chemical potentials given, which are in the middle of any range that is left free, and against the pure element for any added atoms. That with no reservoir has each cell at the potentials that favour it least, of those that the two crystals allow. A relaxation has settled once its forces are under 0.12 eV/Å and the next step promises under 0.03 eV, or once they are under 0.35 eV/Å and two steps have gained under 0.03 eV.", "check_against_measurements": {"summary": "This method failed its comparison with measurements on such contacts. Against 47 published barriers of cleanly laid contacts on III–V crystals, nearly all pure metals and two on an antimony-covered face, it was 0.30 eV off (root mean square), and 0.19 eV too low on average. The difference between two contacts on one crystal was 0.22 eV off, which is worse than the 0.17 eV of predicting none, though the difference between two semiconductors under one metal did beat that. These compounds, the ordered alloys and interface energies are unchecked. So these values are this method's, and aren't known to be a real contact's.", "properties": {}}, "notes": ["arsenic's chemical potential is against its layers as r²SCAN relaxed them, which lie much further apart than in grey arsenic", "every interface is clean and at 0 K; the search lets the outer 3 to 4 Å of each crystal mix, which for a reactive metal can take up most or all of the contact, as that may be only 11 Å thick", "the search is short and can miss the lowest arrangement, and the barriers have no image lowering or band bending", "the k-mesh is shifted to leave out the zone's centre, so states at a band's very edge aren't sampled; a negative barrier means that the Fermi level lies in the band, and its size is rough", "VASP supplied the band edges' small steps from the k-mesh to the true extrema, and the spin–orbit shift"], "caution": "Some of these results are doubtful; see the notes after them.", "electron_barrier_eV": 1.33, "hole_barrier_eV": 0.43, "hse06_band_gap_eV": 1.76, "interface_energy_J_per_m2": 0.87, "interface_energy_with_no_reservoir_J_per_m2": 0.93, "values_are": "means over the cells", "cells_without_a_result": 0, "barrier_standard_error_eV": 0.14, "barrier_standard_error_is": "from the 0.14 eV by which such a contact's cells usually scatter", "chemical_potentials_against_the_elements_eV": {"B": -0.1, "As": -0.1, "Mo": -0.09, "Ni": -0.02}, "cells": [{"contact_face": "(110)", "contact_strains_percent": [3.7, -6.2], "area_angstrom2": 68.7, "formula": "As54B56Mo15Ni73", "electron_barrier_eV": 1.33, "hole_barrier_eV": 0.43, "interface_energy_J_per_m2": 0.87, "k_mesh": [4, 4, 1], "largest_force_eV_per_angstrom": 0.083, "relaxation_settled": true, "thickest_mixed_layer_angstrom": 2.9, "contact_atoms": 88, "contact_atoms_over_3.6_angstrom_from_the_semiconductors": 40, "structure_from_the_learned_potential": {"lattice_angstrom": [[6.769, 0.0, 0.0], [0.0, 10.154, 0.0], [3.231, 2.867, 36.31]], "species": ["Mo", "Mo", "Mo", "Mo", "Mo", "Ni", "Ni", "Ni", "Ni", "Ni", "B", "B", "Ni", "Ni", "B", "Ni", "B", "B", "Ni", "Ni", "Ni", "Ni", "Ni", "Ni", "B", "Ni", "Ni", "B", "Ni", "Ni", "As", "As", "As", "As", "As", "As", "B", "B", "B", "B", "B", "B", "As", "As", "As", "As", "As", "As", "B", "B", "B", "B", "B", "B", "As", "As", "As", "As", "As", "As", "B", "B", "B", "B", "B", "B", "As", "As", "As", "As", "As", "As", "B", "B", "B", "B", "B", "B", "As", "As", "As", "As", "As", "As", "B", "B", "B", "B", "B", "B", "As", "As", "As", "As", "As", "As", "B", "B", "B", "B", "B", "B", "As", "As", "As", "As", "As", "As", "B", "B", "B", "B", "B", "B", "As", "As", "As", "As", "As", "As", "B", "B", "B", "B", "B", "B", "As", "As", "As", "As", "As", "As", "Ni", "Ni", "Ni", "Ni", "Ni", "Ni", "Ni", "Ni", "Ni", "Ni", "B", "Ni", "Ni", "Ni", "Ni", "Ni", "Mo", "Mo", "Mo", "Mo", "Mo", "Ni", "Ni", "Ni", "Ni", "Ni", "Ni", "Ni", "Ni", "Ni", "Ni", "Ni", "Ni", "Ni", "Ni", "Ni", "Ni", "Ni", "Ni", "Ni", "Ni", "Mo", "Mo", "Mo", "Mo", "Mo", "Ni", "Ni", "Ni", "Ni", "Ni", "Ni", "Ni", "Ni", "Ni", "Ni", "Ni", "Ni", "Ni", "Ni", "Ni", "Ni", "Ni", "Ni", "Ni", "Ni"], "cartesian_positions_angstrom": [[0.878, 7.928, -14.115], [1.926, 1.902, -13.997], [4.803, 10.082, -14.0], [3.605, 5.884, -13.948], [6.33, 3.842, -13.909], [3.309, 8.146, -13.223], [6.151, 6.17, -13.168], [4.359, 2.28, -13.0], [0.583, -0.023, -12.988], [2.273, 4.08, -12.844], [6.336, 1.691, -12.957], [1.377, 5.986, -12.679], [5.651, 8.384, -12.521], [2.895, 0.319, -12.265], [4.577, 6.781, -11.996], [4.694, 4.678, -11.948], [5.891, 3.088, -11.874], [2.763, 2.29, -11.866], [1.347, 8.018, -11.77], [0.847, 2.168, -11.44], [0.418, 4.677, -11.382], [5.364, 0.481, -11.444], [2.833, 6.119, -11.312], [3.766, 8.582, -10.934], [6.433, 8.941, -10.91], [6.223, 6.865, -10.654], [3.031, 3.63, -10.52], [3.459, 0.278, -10.432], [1.085, -0.046, -10.399], [5.564, 3.184, -9.986], [6.681, 5.176, -9.072], [3.43, 1.803, -9.079], [0.136, 1.594, -9.054], [3.307, 5.406, -8.935], [6.774, 8.322, -8.919], [3.395, 8.042, -8.838], [5.13, 1.707, -7.876], [1.761, 1.728, -7.798], [1.612, 5.133, -7.785], [5.038, 5.128, -7.791], [1.703, 8.39, -7.735], [5.087, 8.411, -7.707], [5.081, 3.394, -6.632], [1.688, 3.414, -6.62], [1.724, 0.004, -6.619], [5.076, 0.011, -6.626], [1.645, 6.748, -6.498], [5.102, 6.75, -6.5], [3.396, 0.005, -5.4], [3.388, 3.391, -5.411], [3.377, 6.759, -5.354], [0.011, 0.005, -5.418], [-0.002, 3.393, -5.408], [-0.009, 6.763, -5.305], [3.384, 1.698, -4.203], [3.389, 5.066, -4.184], [3.387, 8.468, -4.189], [0.0, 1.696, -4.207], [-0.001, 5.061, -4.169], [-0.002, 8.48, -4.18], [5.077, 8.461, -2.992], [5.077, 1.692, -2.992], [5.077, 5.077, -2.992], [1.692, 8.461, -2.992], [1.692, 1.692, -2.992], [1.692, 5.077, -2.992], [5.077, 0.0, -1.795], [5.077, 3.384, -1.795], [5.077, 6.769, -1.795], [1.692, 0.0, -1.795], [1.692, 3.384, -1.795], [1.692, 6.769, -1.795], [0.0, 6.769, -0.598], [0.0, 0.0, -0.598], [0.0, 3.384, -0.598], [3.384, 6.769, -0.598], [3.384, 0.0, -0.598], [3.384, 3.384, -0.598], [0.0, 8.461, 0.598], [0.0, 1.692, 0.598], [0.0, 5.077, 0.598], [3.384, 8.461, 0.598], [3.384, 1.692, 0.598], [3.384, 5.077, 0.598], [1.692, 5.077, 1.795], [1.692, 8.461, 1.795], [1.692, 1.692, 1.795], [5.077, 5.077, 1.795], [5.077, 8.461, 1.795], [5.077, 1.692, 1.795], [1.692, 6.769, 2.992], [1.692, 0.0, 2.992], [1.692, 3.384, 2.992], [5.077, 6.769, 2.992], [5.077, 0.0, 2.992], [5.077, 3.384, 2.992], [3.383, 3.383, 4.184], [3.383, 6.767, 4.173], [3.383, -0.008, 4.187], [0.001, 3.382, 4.198], [-0.001, 6.776, 4.188], [0.0, -0.002, 4.194], [3.382, 5.087, 5.366], [3.383, 8.442, 5.377], [3.384, 1.689, 5.375], [0.004, 5.091, 5.383], [0.002, 8.462, 5.4], [-0.004, 1.683, 5.403], [5.066, 5.097, 6.552], [1.708, 1.68, 6.58], [5.061, 8.447, 6.581], [1.705, 5.098, 6.576], [1.708, 8.434, 6.591], [5.053, 1.686, 6.596], [5.056, 3.424, 7.742], [1.684, 3.405, 7.742], [1.736, 10.122, 7.772], [5.088, 6.761, 7.783], [5.034, 10.122, 7.794], [1.71, 6.76, 7.841], [0.016, 10.096, 8.862], [6.759, 3.414, 8.908], [3.353, 3.465, 8.938], [3.44, 6.761, 9.021], [6.748, 6.718, 9.026], [3.361, 0.003, 9.081], [6.7, 1.663, 9.917], [0.03, 8.453, 10.115], [3.493, 1.837, 10.143], [3.39, 5.096, 10.23], [6.738, 4.996, 10.292], [3.652, 8.328, 10.432], [2.719, 0.057, 11.25], [5.184, 1.179, 11.509], [1.806, 5.911, 11.617], [4.925, 4.087, 11.644], [0.862, 1.687, 11.904], [5.538, 8.768, 11.951], [1.281, 8.349, 12.004], [4.265, 6.355, 12.355], [3.187, 2.189, 12.5], [0.463, 4.174, 12.522], [6.393, 0.421, 12.934], [3.443, 8.549, 12.937], [-0.046, 6.531, 13.159], [2.877, 4.43, 13.28], [5.696, 2.457, 13.394], [1.709, 0.21, 13.454], [4.215, 0.456, 13.997], [2.391, 6.69, 14.029], [5.263, 4.723, 14.075], [6.734, 8.712, 14.171], [1.362, 2.605, 14.186], [4.837, 7.054, 14.706], [3.774, 2.791, 14.883], [0.919, 4.895, 14.89], [6.546, 0.842, 15.023], [2.458, 8.879, 15.094], [3.372, 5.07, 15.678], [4.87, 9.138, 15.83], [6.162, 3.086, 15.772], [0.663, 7.095, 15.804], [2.232, 0.99, 15.795], [5.787, 5.359, 16.473], [0.546, 9.362, 16.611], [1.85, 3.264, 16.542], [3.22, 7.274, 16.582], [4.606, 1.232, 16.548], [4.25, 3.458, 17.343], [5.626, 7.534, 17.421], [0.271, 1.444, 17.402], [1.524, 5.487, 17.357], [2.991, 9.534, 17.429], [6.686, 3.696, 18.169], [1.339, 7.736, 18.232], [2.687, 1.64, 18.22], [3.976, 5.681, 18.194], [5.422, 9.778, 18.236], [6.435, 5.925, 19.002], [1.104, 9.988, 19.067], [2.332, 3.89, 19.004], [3.779, 7.94, 19.049], [5.118, 1.864, 19.043], [4.789, 4.072, 19.835], [6.247, 8.153, 19.875], [0.758, 2.089, 19.87], [2.096, 6.127, 19.872], [3.532, -0.009, 19.872], [0.38, 4.332, 20.652], [1.942, 8.353, 20.724], [3.202, 2.26, 20.646], [4.579, 6.328, 20.599], [5.998, 0.244, 20.664], [5.637, 2.514, 21.533], [0.239, 6.545, 21.471], [1.634, 0.47, 21.45], [2.835, 4.457, 21.356], [4.445, 8.472, 21.559]]}, "structure_relaxed_in_r2scan": {"lattice_angstrom": [[6.769, 0.0, 0.0], [0.0, 10.154, 0.0], [3.241, 2.855, 36.332]], "species": ["Mo", "Mo", "Mo", "Mo", "Mo", "Ni", "Ni", "Ni", "Ni", "Ni", "B", "B", "Ni", "Ni", "B", "Ni", "B", "B", "Ni", "Ni", "Ni", "Ni", "Ni", "Ni", "B", "Ni", "Ni", "B", "Ni", "Ni", "As", "As", "As", "As", "As", "As", "B", "B", "B", "B", "B", "B", "As", "As", "As", "As", "As", "As", "B", "B", "B", "B", "B", "B", "As", "As", "As", "As", "As", "As", "B", "B", "B", "B", "B", "B", "As", "As", "As", "As", "As", "As", "B", "B", "B", "B", "B", "B", "As", "As", "As", "As", "As", "As", "B", "B", "B", "B", "B", "B", "As", "As", "As", "As", "As", "As", "B", "B", "B", "B", "B", "B", "As", "As", "As", "As", "As", "As", "B", "B", "B", "B", "B", "B", "As", "As", "As", "As", "As", "As", "B", "B", "B", "B", "B", "B", "As", "As", "As", "As", "As", "As", "Ni", "Ni", "Ni", "Ni", "Ni", "Ni", "Ni", "Ni", "Ni", "Ni", "B", "Ni", "Ni", "Ni", "Ni", "Ni", "Mo", "Mo", "Mo", "Mo", "Mo", "Ni", "Ni", "Ni", "Ni", "Ni", "Ni", "Ni", "Ni", "Ni", "Ni", "Ni", "Ni", "Ni", "Ni", "Ni", "Ni", "Ni", "Ni", "Ni", "Ni", "Mo", "Mo", "Mo", "Mo", "Mo", "Ni", "Ni", "Ni", "Ni", "Ni", "Ni", "Ni", "Ni", "Ni", "Ni", "Ni", "Ni", "Ni", "Ni", "Ni", "Ni", "Ni", "Ni", "Ni", "Ni"], "cartesian_positions_angstrom": [[0.84, 7.941, -14.154], [1.914, 1.906, -14.022], [4.76, 10.05, -14.025], [3.6, 5.886, -13.984], [6.313, 3.84, -13.938], [3.276, 8.125, -13.245], [6.13, 6.172, -13.166], [4.363, 2.272, -13.05], [0.548, -0.017, -12.987], [2.257, 4.085, -12.882], [6.304, 1.678, -12.936], [1.346, 5.995, -12.696], [5.603, 8.343, -12.512], [2.866, 0.347, -12.267], [4.584, 6.759, -11.927], [4.65, 4.667, -11.982], [5.874, 3.094, -11.878], [2.752, 2.344, -11.915], [1.33, 8.031, -11.82], [0.834, 2.169, -11.468], [0.39, 4.677, -11.414], [5.304, 0.412, -11.496], [2.797, 6.103, -11.343], [3.646, 8.551, -10.979], [6.492, 8.934, -10.988], [6.316, 6.854, -10.652], [3.026, 3.63, -10.511], [3.463, 0.251, -10.435], [1.054, -0.031, -10.407], [5.567, 3.215, -9.995], [6.717, 5.151, -9.069], [3.433, 1.792, -9.078], [0.135, 1.621, -9.053], [3.323, 5.4, -8.939], [6.786, 8.378, -8.928], [3.407, 8.051, -8.854], [5.129, 1.696, -7.864], [1.762, 1.726, -7.802], [1.627, 5.124, -7.787], [5.057, 5.125, -7.802], [1.712, 8.384, -7.744], [5.095, 8.426, -7.73], [5.087, 3.394, -6.626], [1.7, 3.411, -6.61], [1.719, -0.004, -6.619], [5.071, 0.006, -6.614], [1.653, 6.747, -6.504], [5.119, 6.757, -6.52], [3.39, 0.004, -5.395], [3.394, 3.391, -5.406], [3.388, 6.76, -5.366], [0.008, 0.004, -5.416], [0.004, 3.393, -5.406], [-0.001, 6.762, -5.31], [3.383, 1.698, -4.2], [3.392, 5.07, -4.186], [3.386, 8.463, -4.191], [0.001, 1.696, -4.206], [0.001, 5.061, -4.169], [-0.001, 8.476, -4.18], [5.077, 8.461, -2.992], [5.077, 1.692, -2.992], [5.077, 5.077, -2.992], [1.692, 8.461, -2.992], [1.692, 1.692, -2.992], [1.692, 5.077, -2.992], [5.077, 0.0, -1.795], [5.077, 3.384, -1.795], [5.077, 6.769, -1.795], [1.692, 0.0, -1.795], [1.692, 3.384, -1.795], [1.692, 6.769, -1.795], [0.0, 6.769, -0.598], [0.0, 0.0, -0.598], [0.0, 3.384, -0.598], [3.384, 6.769, -0.598], [3.384, 0.0, -0.598], [3.384, 3.384, -0.598], [0.0, 8.461, 0.598], [0.0, 1.692, 0.598], [0.0, 5.077, 0.598], [3.384, 8.461, 0.598], [3.384, 1.692, 0.598], [3.384, 5.077, 0.598], [1.692, 5.077, 1.795], [1.692, 8.461, 1.795], [1.692, 1.692, 1.795], [5.077, 5.077, 1.795], [5.077, 8.461, 1.795], [5.077, 1.692, 1.795], [1.692, 6.769, 2.992], [1.692, 0.0, 2.992], [1.692, 3.384, 2.992], [5.077, 6.769, 2.992], [5.077, 0.0, 2.992], [5.077, 3.384, 2.992], [3.384, 3.387, 4.184], [3.385, 6.77, 4.174], [3.385, -0.006, 4.189], [0.003, 3.386, 4.198], [0.0, 6.775, 4.188], [0.002, -0.002, 4.195], [3.381, 5.09, 5.366], [3.386, 8.443, 5.379], [3.388, 1.693, 5.374], [0.007, 5.092, 5.387], [0.007, 8.459, 5.396], [0.001, 1.688, 5.398], [5.065, 5.1, 6.553], [1.712, 1.685, 6.576], [5.07, 8.453, 6.577], [1.71, 5.099, 6.582], [1.71, 8.434, 6.592], [5.062, 1.698, 6.591], [5.057, 3.43, 7.75], [1.692, 3.402, 7.741], [1.744, 10.125, 7.763], [5.089, 6.767, 7.776], [5.059, 10.136, 7.78], [1.716, 6.763, 7.845], [0.037, 10.11, 8.869], [6.77, 3.43, 8.911], [3.352, 3.462, 8.964], [3.452, 6.775, 9.043], [6.744, 6.721, 9.03], [3.38, -0.005, 9.071], [6.712, 1.683, 9.924], [0.029, 8.456, 10.114], [3.504, 1.81, 10.136], [3.405, 5.109, 10.254], [6.761, 5.008, 10.283], [3.68, 8.394, 10.376], [2.75, 0.072, 11.344], [5.203, 1.258, 11.518], [1.808, 5.908, 11.639], [4.971, 4.092, 11.639], [0.854, 1.664, 11.93], [5.551, 8.849, 11.942], [1.282, 8.367, 12.012], [4.278, 6.317, 12.386], [3.188, 2.225, 12.509], [0.48, 4.173, 12.545], [6.352, 0.453, 12.963], [3.467, 8.5, 12.926], [-0.051, 6.528, 13.144], [2.898, 4.438, 13.279], [5.694, 2.467, 13.432], [1.651, 0.207, 13.488], [4.161, 0.459, 14.015], [2.37, 6.685, 14.043], [5.27, 4.717, 14.1], [6.677, 8.692, 14.171], [1.365, 2.608, 14.193], [4.802, 7.045, 14.704], [3.755, 2.782, 14.889], [0.918, 4.885, 14.906], [6.522, 0.827, 15.022], [2.448, 8.853, 15.071], [3.374, 5.07, 15.675], [4.855, 9.129, 15.828], [6.169, 3.082, 15.78], [0.63, 7.08, 15.793], [2.225, 0.984, 15.796], [5.776, 5.346, 16.491], [0.55, 9.352, 16.594], [1.838, 3.256, 16.563], [3.198, 7.268, 16.592], [4.602, 1.228, 16.562], [4.235, 3.458, 17.351], [5.617, 7.528, 17.418], [0.264, 1.434, 17.403], [1.51, 5.485, 17.358], [2.985, 9.532, 17.42], [6.672, 3.688, 18.188], [1.327, 7.724, 18.238], [2.681, 1.633, 18.23], [3.967, 5.676, 18.208], [5.422, 9.772, 18.231], [6.424, 5.914, 19.011], [1.102, 9.966, 19.072], [2.312, 3.878, 19.016], [3.77, 7.929, 19.044], [5.098, 1.852, 19.047], [4.767, 4.059, 19.844], [6.243, 8.15, 19.878], [0.744, 2.072, 19.862], [2.105, 6.109, 19.879], [3.531, -0.012, 19.869], [0.364, 4.311, 20.676], [1.957, 8.338, 20.741], [3.184, 2.26, 20.665], [4.578, 6.32, 20.613], [5.98, 0.234, 20.675], [5.624, 2.496, 21.563], [0.238, 6.539, 21.48], [1.624, 0.455, 21.464], [2.808, 4.434, 21.406], [4.442, 8.464, 21.589]]}}], "notes_on_the_results": {"notes": ["in its cell the two crystals have mixed, so the interface isn't abrupt: the barrier there is that of the mixed layer found, and not of the contact's own crystal and face, and the interface energy includes the heat of that reaction, as far as this thin cell and short search let it go", "the search could add or remove atoms at the chemical potentials given, as if from a reservoir, and the interface energy includes what that gained; had the two crystals been their only source, with pure elements left over, the same cells would give 0.93 J/m², or less if those elements reacted in turn"]}, "run_times": ["structure search with the learned potential PET-MAD, 3 runs (155 to 198 atoms): 1,024 to 1,493 s each on 16 vCPUs (AMD EPYC).", "r²SCAN relaxation in our DFT code (198 atoms): 381 s on 16 vCPUs (AMD EPYC).", "r²SCAN single point in our DFT code (198 atoms): 518 s on 60 vCPUs (AMD EPYC)."]}